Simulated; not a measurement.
{"material": "amorphous SiO₂/largely crystalline HfO₂ with an oxide layer of 75% La and 25% Sm", "family": "dipole layers between amorphous silica and largely crystalline hafnia", "design": {"dopant": "La", "codopant": "Sm", "share": 25}, "added_cations_1e14_per_cm2": {"La": 5.44, "Sm": 1.81}, "method": "Learned potentials made this structure. NEP89 quenched the two films, and PET-MAD relaxed them, and then, with every mass set to 25 u, melted the middle of the stack at 5000 K, held it at 3200 K for 4.5 ps, cooled it to 1400 K in 9 ps and then to 100 K, and relaxed it. r²SCAN in our DFT code at 500 eV (PAW, Γ point, dipole correction) then relaxed it for up to 12 steps, towards 0.12 eV/Å. Atoms tagged 0 stayed where the potentials put them, and those tagged 2 moved as one body. The undoped stacks' and crystalline oxides' values were calculated beforehand in our DFT code, with the same PAW files. A threshold shift is the vacuum step of a blank, which is the same stack with a layer of HfO₂, less this stack's. The learned potential is poor for open 4f shells, so it melted Y in place of Sm, and only the DFT relaxation tells the two apart. There Sm is trivalent, with its 4f electrons held in the core, so their levels are left out of the gap.", "check_against_measurements": "This method missed its check: for six elements, differences between mean shifts were 0.32 V off, where 0.25 was allowed and predicting no change gives 0.44. That supports a large change's direction, and not its size. The other quantities are unchecked. No measured shift was compared for Sm.", "limits": "There is no silicon channel, gate metal or fixed charge, and the layer was put at the interface by hand. The potentials have no explicit long-range electrostatics. PET-MAD's energies favour large dipoles more than r²SCAN's do, so it probably exaggerates differences between layers. The slab's free faces can set its gap. The melt's height is fixed by an assumed volume for each oxide, which the added thickness mostly repeats.", "note": "This is one small glass. Its step scatters from glass to glass by 0.6 to 1.2 V, depending on the layer, so only the mean of many is a prediction. A state's shares are as our DFT code divides it among the atoms, and another division would give other shares.", "caution": "Some of these results are doubtful; see the notes after them.", "zero_of_the_shifts": "The blank only adds HfO₂ to HfO₂, which should shift nothing, yet its vacuum step lies 0.26 ± 0.05 V from that of the stack with no layer, for an unknown cause. So the zero of these shifts is unsure by about that much, and those from the blank were mostly more negative than the measured ones.", "threshold_shift_of_all_cells_V": {"mean": -0.629, "standard_error": 0.072, "cells": 127, "mean_from_the_stack_with_no_layer": -0.373}, "r2SCAN": {"vacuum_step_hafnia_less_silica_eV": -1.161, "slab_gap_eV": 4.21, "highest_filled_state_shares": {"O": 0.91, "Si": 0.0, "Hf": 0.01, "La": 0.07, "Sm": 0.0}, "lowest_empty_state_shares": {"O": 0.5, "Si": 0.1, "Hf": 0.07, "La": 0.3, "Sm": 0.02}, "threshold_shift_V": -0.784, "largest_force_left_eV_per_angstrom": 0.073, "dopants": {"La": {"effective_coordination_number": 4.83, "oxygen_bond_angstrom": 2.374, "share_of_its_oxygens_on_Si": 0.43, "share_of_its_oxygens_on_Hf": 0.52}, "Sm": {"effective_coordination_number": 5.84, "oxygen_bond_angstrom": 2.314, "share_of_its_oxygens_on_Si": 0.1, "share_of_its_oxygens_on_Hf": 0.9}}, "Si_O_Si_bridges": 43, "oxygens_on_one_Si": 11, "O_O_bonds": 0}, "structure_from_the_learned_potentials": {"cell_angstrom": [10.5, 10.5, 30.0], "elements": "O O O O O Si Si O Si Si Si Si O O O O O O Si O O O Si O Si Si O Si Si O O O O O O Si O O O O Si O O O O Si Si Si O O O Si Si Si O O O O O O O Si O O O Si O O Si Si O O Hf Hf O Hf Hf O Hf O O O O O Hf O O O O Hf O O Hf Hf Hf Hf Hf O Hf O O Hf Hf O O O O O O O O Hf O O Hf O Hf O O O O O Hf O O Hf O O O O O Hf O O O O Hf O Hf O O O Hf O La La O O O La Sm O O O Sm O O O La O La O O La", "tags": "11100010101011010011110001001100010111001110101101010011110111000111000021212112221112111112212111112221211122222222222121111112212221112112122211111111111111111111", "positions_angstrom": [[7.921, 0.681, 10.259], [1.36, 7.638, 10.195], [1.307, 5.229, 11.293], [3.056, 2.138, 5.496], [9.836, 2.84, 7.789], [6.588, 8.017, 8.746], [8.381, 1.692, 11.452], [6.633, 6.939, 7.542], [2.767, 8.246, 9.578], [5.746, 5.693, 7.054], [4.39, 3.573, 11.083], [9.728, 3.36, 6.234], [9.675, 9.269, 10.524], [4.238, 10.103, 18.94], [7.892, 8.933, 8.591], [2.235, 0.74, 11.574], [4.562, 0.267, 6.663], [6.863, 2.815, 7.729], [5.983, 6.093, 11.219], [2.963, 3.078, 10.545], [2.664, 6.987, 15.686], [6.264, 7.25, 10.147], [1.737, 2.535, 6.33], [1.404, 1.349, 7.406], [3.181, 6.99, 6.909], [8.774, 4.715, 11.357], [0.522, 5.616, 8.738], [4.098, 9.515, 7.53], [0.561, 6.173, 10.226], [2.67, 9.358, 13.258], [2.936, 9.624, 8.682], [5.341, 8.984, 8.419], [10.031, 4.957, 6.36], [1.145, 3.108, 12.404], [1.696, 6.51, 6.508], [1.666, 2.257, 11.116], [3.533, 8.786, 10.957], [0.796, 4.364, 14.597], [3.284, 7.019, 8.544], [5.412, 4.876, 8.415], [3.35, 10.098, 12.007], [0.651, 1.854, 9.891], [4.591, 5.203, 11.103], [1.871, 3.975, 7.098], [5.664, 7.191, 20.596], [6.883, 3.196, 6.134], [0.738, 4.759, 12.87], [1.706, 3.335, 15.552], [3.531, 8.483, 6.407], [0.732, 2.065, 15.637], [0.426, 2.668, 5.374], [6.295, 6.046, 14.126], [5.512, 3.273, 8.529], [0.095, 1.511, 8.361], [8.774, 3.182, 10.833], [7.208, 5.086, 11.376], [9.543, 4.689, 12.811], [7.029, 1.836, 12.341], [6.562, 4.777, 6.005], [4.785, 0.309, 12.296], [10.096, 9.099, 14.576], [8.76, 10.011, 9.468], [9.449, 0.382, 8.264], [4.343, 6.039, 6.329], [8.344, 2.953, 5.526], [5.579, 1.584, 12.925], [5.49, 2.913, 10.088], [5.808, 6.752, 12.702], [0.892, 5.282, 7.2], [4.426, 1.811, 6.287], [4.299, 2.592, 7.71], [5.72, 2.302, 5.439], [7.366, 1.707, 24.196], [0.159, 0.871, 20.574], [2.113, 0.563, 24.615], [0.345, 6.191, 20.571], [3.865, 1.714, 24.196], [5.675, 1.698, 14.529], [9.092, 8.602, 19.315], [2.11, 5.817, 24.623], [0.363, 2.967, 22.617], [9.113, 8.256, 24.565], [5.608, 9.894, 21.035], [10.44, 10.25, 18.947], [4.049, 0.796, 20.501], [5.618, 0.563, 24.619], [0.216, 7.492, 18.928], [3.457, 2.348, 19.372], [2.087, 7.217, 20.751], [7.687, 7.117, 16.814], [8.99, 5.659, 16.366], [0.361, 5.492, 22.809], [3.861, 6.967, 24.193], [5.056, 3.557, 15.007], [9.114, 9.624, 23.087], [7.325, 0.583, 20.635], [7.395, 5.918, 20.566], [2.102, 4.675, 20.937], [9.243, 3.523, 19.076], [0.638, 2.373, 19.371], [9.111, 5.815, 24.626], [0.362, 1.71, 24.196], [5.614, 9.628, 23.09], [3.142, 3.209, 14.837], [5.613, 5.819, 24.623], [3.758, 5.012, 18.949], [7.452, 4.558, 19.03], [2.085, 0.074, 20.858], [7.366, 0.242, 22.798], [5.612, 3.005, 24.57], [9.114, 3.002, 24.579], [2.112, 9.63, 23.087], [2.11, 8.258, 24.559], [0.362, 8.218, 22.606], [7.364, 6.964, 24.195], [0.362, 0.245, 22.801], [9.113, 4.374, 23.104], [7.372, 2.964, 22.617], [5.609, 8.259, 24.565], [9.124, 9.932, 21.027], [3.864, 8.219, 22.607], [5.853, 1.832, 20.264], [2.05, 3.772, 19.036], [5.585, 4.734, 20.984], [5.302, 4.027, 16.857], [5.635, 8.542, 19.088], [9.13, 4.662, 20.997], [7.368, 8.214, 22.609], [3.862, 5.491, 22.81], [8.914, 2.701, 17.295], [3.866, 0.245, 22.803], [5.613, 4.379, 23.101], [2.115, 3.004, 24.571], [1.287, 9.221, 16.751], [7.334, 9.876, 19.051], [8.928, 8.568, 17.123], [0.361, 6.966, 24.193], [8.812, 1.907, 20.268], [3.817, 6.234, 20.611], [9.112, 0.558, 24.617], [9.066, 7.174, 20.832], [7.365, 5.491, 22.809], [2.11, 4.377, 23.099], [3.865, 2.967, 22.614], [2.073, 8.962, 18.829], [0.39, 7.262, 15.763], [0.271, 4.899, 18.98], [4.716, 2.979, 12.566], [7.169, 7.13, 14.856], [9.0, 3.674, 15.272], [4.105, 6.154, 17.005], [1.065, 6.382, 13.369], [9.468, 5.999, 10.609], [3.861, 7.468, 18.863], [5.451, 3.564, 19.067], [9.506, 1.146, 12.447], [7.528, 7.236, 18.9], [6.849, 4.507, 14.203], [3.185, 7.092, 13.49], [4.801, 5.721, 14.77], [0.15, 9.684, 12.53], [2.003, 4.041, 16.997], [5.736, 7.658, 17.164], [10.167, 0.144, 16.438]]}, "structure_after_r2SCAN": {"cell_angstrom": [10.5, 10.5, 30.0], "elements": "O O O O O Si Si O Si Si Si Si O O O O O O Si O O O Si O Si Si O Si Si O O O O O O Si O O O O Si O O O O Si Si Si O O O Si Si Si O O O O O O O Si O O O Si O O Si Si O O Hf Hf O Hf Hf O Hf O O O O O Hf O O O O Hf O O Hf Hf Hf Hf Hf O Hf O O Hf Hf O O O O O O O O Hf O O Hf O Hf O O O O O Hf O O Hf O O O O O Hf O O O O Hf O Hf O O O Hf O La La O O O La Sm O O O Sm O O O La O La O O La", "tags": "11100010101011010011110001001100010111001110101101010011110111000111000021212112221112111112212111112221211122222222222121111112212221112112122211111111111111111111", "positions_angstrom": [[7.821, 0.651, 10.198], [1.313, 7.611, 10.163], [1.216, 5.236, 11.348], [3.056, 2.138, 5.496], [9.836, 2.84, 7.789], [6.588, 8.017, 8.746], [8.23, 1.715, 11.354], [6.633, 6.939, 7.542], [2.719, 8.234, 9.562], [5.746, 5.693, 7.054], [4.3, 3.558, 11.036], [9.728, 3.36, 6.234], [9.675, 9.326, 10.539], [3.78, 9.673, 19.001], [7.892, 8.933, 8.591], [2.153, 0.725, 11.54], [4.562, 0.267, 6.663], [6.863, 2.815, 7.729], [5.866, 6.09, 11.194], [2.874, 3.075, 10.494], [2.288, 6.83, 15.637], [6.204, 7.261, 10.147], [1.737, 2.535, 6.33], [1.404, 1.349, 7.406], [3.181, 6.99, 6.909], [8.645, 4.685, 11.272], [0.522, 5.616, 8.738], [4.098, 9.515, 7.53], [0.502, 6.152, 10.233], [2.485, 9.333, 13.221], [2.936, 9.624, 8.682], [5.341, 8.984, 8.419], [10.031, 4.957, 6.36], [1.05, 3.072, 12.37], [1.696, 6.51, 6.508], [1.606, 2.242, 11.094], [3.453, 8.752, 10.954], [0.546, 4.174, 14.58], [3.284, 7.019, 8.544], [5.412, 4.876, 8.415], [3.222, 10.054, 11.989], [0.584, 1.859, 9.886], [4.489, 5.183, 11.034], [1.871, 3.975, 7.098], [5.226, 6.719, 20.647], [6.883, 3.196, 6.134], [0.537, 4.665, 12.879], [1.402, 3.088, 15.526], [3.531, 8.483, 6.407], [0.379, 1.842, 15.594], [0.426, 2.668, 5.374], [5.997, 5.909, 14.105], [5.512, 3.273, 8.529], [0.095, 1.511, 8.361], [8.608, 3.176, 10.678], [7.093, 5.087, 11.337], [9.363, 4.565, 12.738], [6.873, 1.838, 12.235], [6.562, 4.777, 6.005], [4.669, 0.24, 12.263], [9.769, 9.089, 14.615], [8.745, 10.019, 9.46], [9.449, 0.382, 8.264], [4.343, 6.039, 6.329], [8.344, 2.953, 5.526], [5.455, 1.53, 12.856], [5.431, 2.894, 10.08], [5.627, 6.694, 12.688], [0.892, 5.282, 7.2], [4.426, 1.811, 6.287], [4.299, 2.592, 7.71], [5.72, 2.302, 5.439], [6.897, 1.188, 24.24], [-0.308, 0.446, 20.65], [1.644, 0.044, 24.659], [-0.115, 5.723, 20.628], [3.396, 1.194, 24.239], [5.562, 1.605, 14.458], [8.648, 8.177, 19.381], [1.641, 5.298, 24.667], [-0.106, 2.448, 22.661], [8.644, 7.738, 24.609], [5.141, 9.411, 21.086], [9.98, 9.832, 19.03], [3.58, 0.347, 20.562], [5.149, 0.044, 24.663], [-0.236, 7.06, 19.011], [2.968, 1.871, 19.399], [1.635, 6.72, 20.825], [7.283, 6.786, 16.884], [8.633, 5.408, 16.314], [-0.108, 4.973, 22.852], [3.392, 6.448, 24.237], [4.76, 3.389, 14.921], [8.645, 9.105, 23.13], [6.855, 0.131, 20.716], [6.949, 5.474, 20.621], [1.636, 4.169, 20.978], [8.814, 3.082, 19.122], [0.188, 1.929, 19.417], [8.642, 5.296, 24.67], [-0.106, 1.191, 24.24], [5.146, 9.109, 23.134], [2.855, 2.933, 14.837], [5.144, 5.3, 24.666], [3.315, 4.559, 19.008], [7.056, 4.157, 19.062], [1.611, -0.386, 20.91], [6.897, -0.277, 22.842], [5.144, 2.486, 24.614], [8.645, 2.482, 24.622], [1.643, 9.112, 23.131], [1.641, 7.739, 24.603], [-0.107, 7.699, 22.65], [6.895, 6.445, 24.239], [-0.107, -0.274, 22.844], [8.644, 3.855, 23.148], [6.904, 2.446, 22.661], [5.14, 7.74, 24.609], [8.661, 9.48, 21.087], [3.395, 7.7, 22.651], [5.368, 1.362, 20.365], [1.612, 3.336, 19.065], [5.138, 4.256, 21.026], [4.972, 3.776, 16.784], [5.176, 8.117, 19.159], [8.692, 4.181, 21.045], [6.899, 7.695, 22.653], [3.393, 4.972, 22.854], [8.543, 2.354, 17.272], [3.398, -0.274, 22.847], [5.144, 3.86, 23.144], [1.646, 2.485, 24.614], [0.858, 8.951, 16.849], [6.87, 9.451, 19.122], [8.51, 8.244, 17.176], [-0.108, 6.447, 24.236], [8.334, 1.446, 20.269], [3.381, 5.757, 20.681], [8.643, 0.039, 24.66], [8.611, 6.715, 20.898], [6.896, 4.972, 22.853], [1.641, 3.858, 23.143], [3.396, 2.448, 22.657], [1.614, 8.526, 18.923], [-0.027, 7.114, 15.684], [-0.17, 4.452, 19.008], [4.554, 2.922, 12.526], [6.783, 6.991, 14.94], [8.706, 3.439, 15.242], [3.629, 5.789, 17.012], [0.757, 6.282, 13.424], [9.394, 5.957, 10.557], [3.407, 7.034, 18.954], [5.034, 3.085, 19.025], [9.345, 1.233, 12.391], [7.099, 6.819, 18.956], [6.593, 4.391, 14.181], [2.892, 7.03, 13.499], [4.466, 5.523, 14.64], [-0.041, 9.795, 12.636], [1.682, 3.742, 17.003], [5.314, 7.313, 17.241], [9.775, -0.056, 16.599]]}, "notes_on_the_results": {"known_limit": "Where our DFT code holds a lanthanide's 4f shell in the core, it uses pslibrary's PAW files with an added f projector. That projector was set by agreement with VASP, so a repeat in VASP isn't wholly independent. "}, "run_times": ["melt and quench of 2 cells with the learned potential PET-MAD, 64 runs (164 atoms): 2,258 to 6,462 s each on 4 vCPUs (AMD EPYC, Intel Xeon).", "r²SCAN relaxation in our DFT code, 128 runs (164 atoms): 135 to 974 s each on 16 vCPUs (AMD EPYC, Intel Xeon).", "HSE06 single point in our DFT code, 4 runs (164 atoms): 419 to 680 s each on 16 vCPUs (AMD EPYC, Intel Xeon)."]}